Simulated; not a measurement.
{"formula": "Gd2SiO5", "space_group": "P2_1/c", "property": "band gap", "method": {"name": "HSE06, without phonons or spin–orbit coupling", "program": "dft"}, "notes": ["HSE06 with spin–orbit coupling isn't set up here for magnets.", "Coordinates of k are in the reciprocal axes of the conventional cell.", "The remaining notes are on the crystal's structure and ground state.", "r²SCAN can choose the wrong magnetic order, or give one to a crystal that really has none."], "caution": "The crystal's structure or ground state is in some doubt; see the notes after the results.", "values": {"band_gap_eV": 6.5, "gap_type": "indirect", "valence_top_at": "zone-boundary point k = (0.5, 0.5, 0)", "conduction_bottom_at": "Γ", "least_direct_gap_eV": 6.6, "least_direct_gap_at": "Γ", "band_gap_with_spin_orbit_eV": null}, "measured": ["Measured: band gap 5.95 eV.", "Measured: band gap 5.95 eV (monoclinic, single crystal)."], "structure": {"cell": {"a": 9.137, "b": 7.047, "c": 6.748, "beta": 107.44}, "sites": [["Gd", "4e", 0.0257, 0.1246, 0.2338], ["Gd", "4e", 0.3858, 0.1464, 0.0831], ["Si", "4e", 0.2979, 0.5867, 0.039], ["O", "4e", 0.1152, 0.637, 0.9925], ["O", "4e", 0.1165, 0.1203, 0.9479], ["O", "4e", 0.2949, 0.0695, 0.356], ["O", "4e", 0.3666, 0.0427, 0.7452], ["O", "4e", 0.404, 0.7313, 0.5494]], "relaxed_in": "r²SCAN", "starting_structure": "a calculated one from the Materials Project"}, "ground_state": {"method": "r²SCAN", "program": "dft", "energy_above_hull_meV_per_atom": 0, "band_gap_eV": 4.76, "magnetic_order": "antiferromagnetic", "kind_of_order_is_decided_in_this_method": false}, "notes_on_the_results": {"notes": ["The remaining notes are on the crystal's structure and ground state.", "The magnetic order is undecided, since the lowest states are too close to rank with confidence.", "The gap depends on the order: in r²SCAN and on the same k-points, another state, with a net moment of 3.5 μB per formula unit, has a gap that is 0.08 eV narrower."], "on_the_method": {"known_error": "In our tests on 19 crystals other than halides to which it gave over 6 eV, HSE06 missed the measured gap, mostly an edge of absorption, by 0.65 eV on average, and was usually too narrow."}}, "run_times": {"this_property": ["HSE06 single point with band energies (32 atoms, 18 k-points, bands at 1 k-point, spin-polarised): 6.3 min on 16 vCPUs (AMD EPYC)."]}}